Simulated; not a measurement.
{"formula": "TlYGeS4", "space_group": "P2_1/m", "property": "band gap", "method": {"name": "HSE06, without phonons or spin–orbit coupling, but for the values that name the coupling", "program": "dft", "known_error": "In our tests on 150 semiconductors to which it gave 1 to 4 eV, HSE06 missed the measured gap by 0.3 eV on average, and was up to about 1 eV too narrow in ionic ones."}, "notes": ["HSE06's band edges were sought on its k-mesh, at points where the ground state's bands lie at or near their edges, and where its own levels pointed to a narrower gap. So a place that symmetry doesn't fix is usually taken from those bands, and is only rough.", "The change that spin–orbit coupling makes to the gap is from HSE06 made self-consistent with it.", "In our tests on 16 gaps under 4 eV, HSE06 with the coupling was 0.2 eV narrower than measured on average, and it can be 1 eV narrower in an ionic crystal.", "Coordinates of k are in the reciprocal axes of the conventional cell."], "structure": {"cell": {"a": 6.428, "b": 6.575, "c": 8.563, "beta": 108.09}, "sites": [["Tl", "2e", 0.2451, 0.25, 0.4361], ["Y", "2e", 0.2696, 0.25, 0.945], ["Ge", "2e", 0.7217, 0.25, 0.8211], ["S", "2e", 0.921, 0.25, 0.6562], ["S", "2e", 0.9329, 0.25, 0.0797], ["S", "4f", 0.4909, 0.5081, 0.7865]], "relaxed_in": "r²SCAN+rVV10", "starting_structure": "a calculated one from the Alexandria database"}, "values": {"band_gap_eV": 2.87, "gap_type": "indirect", "valence_top_at": "Γ", "conduction_bottom_at": "near k = (0.08, 0, −0.36)", "least_direct_gap_eV": 2.9, "least_direct_gap_at": "zone-boundary point k = (0, 0, 0.5)", "band_gap_with_spin_orbit_eV": 2.81, "gap_type_with_spin_orbit": "indirect, but nearly direct", "least_direct_gap_with_spin_orbit_eV": 2.83}, "ground_state": {"method": "r²SCAN+rVV10", "program": "dft", "energy_above_hull_meV_per_atom": 1, "band_gap_eV": 2.26, "band_gap_with_spin_orbit_eV": 2.21, "magnetic_order": "none"}, "notes_on_the_results": {"notes": ["At their nearest, the two edges' k-points lie 0.26 Å⁻¹ apart."]}, "run_times": {"this_property": ["HSE06 single point with band energies, 2 runs (14 atoms): 9 s (30 k-points, bands at 6 k-points) and 12 s (12 k-points, bands at 2 k-points) on 16 vCPUs.", "HSE06+SOC single point with band energies (14 atoms, 12 k-points, bands at 2 k-points): 43 s on 16 vCPUs (AMD EPYC).", "Together these used 17 vCPU-minutes."]}}